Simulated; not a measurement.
{"formula": "La2RhGa8", "space_group": "P4/mmm", "property": "optical response and colour of a metal", "method": {"name": "r²SCAN", "program": "dft", "known_error": "In our tests on 21 metals, its reflectance near 633 nm missed the measured one by 4 percentage points in the median, but by 19 to 28 in copper, TiN and AuAl₂, and in an earlier test by 38 in VN."}, "notes": ["The spectrum is that of independent particles, without local fields or spin–orbit coupling. The free electrons' damping isn't calculated, but taken as 0.1 eV. The transitions between bands are smeared by 0.1 eV, and their lifetimes, which would smooth peaks and dips, are left out.", "A reflectance is a flat surface's at normal incidence, and the colour is that of its mirror reflection in daylight. They and ε are means over polarisations. The film is free-standing and has that mean ε, and the sunlight is AM1.5G. The sphere is far smaller than the wavelength, and a value for a range is a mean over photon energy.", "r²SCAN misplaces the f levels of La, so the transitions from or to them are unreliable.", "The lowest plasmon is taken as the first energy at which ε₁ rises through zero with an ε₂ under 2, or under 5 if that zero is sharp. The strongest peak of energy loss can lie far higher. Over 8 eV ε₁ often grazes zero, so the plasmon can be many eV wide, and another zero could have counted. Its energy hasn't been tested against measurement."], "structure": {"cell": {"a": 4.409, "c": 11.528}, "sites": [["La", "2g", 0, 0, 0.3041], ["Rh", "1a", 0, 0, 0], ["Ga", "2e", 0, 0.5, 0.5], ["Ga", "2h", 0.5, 0.5, 0.2938], ["Ga", "4i", 0, 0.5, 0.1142]], "relaxed_in": "r²SCAN", "starting_structure": "a calculated one from the Alexandria database"}, "values": {"unscreened_plasma_energy_of_free_electrons_eV": 4.72, "least_unscreened_plasma_energy_over_polarisations_eV": 2.94, "polarisation_of_plasmon_and_onset": "across c", "lowest_plasmon_eV": 13.64, "interband_onset_eV": null, "reflectance_percent": {"450 nm": 64, "550 nm": 66, "633 nm": 65, "650 nm": 65}, "permittivity_at_633_nm": {"ε1": -7.2, "ε2": 26}, "interband_ε2": {"0.5 eV": 71, "0.75 eV": 48, "1 eV": 44, "1.25 eV": 41, "1.5 eV": 36, "2 eV": 26, "3 eV": 10, "5 eV": 8.2}, "plasmonic_quality_−ε1/ε2_at_633_nm": 0.28, "colour_CIELAB": {"L*": 85, "a*": -2, "b*": 2, "C*": 3}, "sunlight_absorbed_by_an_opaque_piece_percent": 33, "daylight_through_a_10_nm_film_percent": 17, "width_of_hyperbolic_range_eV": 0.0, "absorption_of_a_small_sphere_in_water_um2_per_um3": {"400 to 700 nm": 15, "700 to 1350 nm": 3.8}, "mean_interband_ε2_from_800_to_2500_nm": 46}, "ground_state": {"method": "r²SCAN", "program": "dft", "energy_above_hull_meV_per_atom": 125, "magnetic_order": "none"}, "notes_on_the_results": {"notes": ["The free electrons' plasma energy is 4.72 eV (5.4 across c and 2.9 along c). The plasmon is given for light polarised across c, where the crystal conducts best. With the transitions between bands, the lowest plasmon lies at 13.64 eV, where that polarisation's ε₁ rises through zero and ε₂, with the free electrons' part, is 0.42.", "Up to 8 eV, the mean ε₂ of the transitions between bands has a local peak of 8.4 at 5.2 eV. For light polarised across c, the ε₂ of the transitions between bands is already over 1 at 0.3 eV, the lowest energy that is looked at, so no onset is given. A clear window, in which it stays under 1 just above the plasmon, is looked for only where the plasmon lies under 5 eV.", "At 633 nm, by axis, ε is −13 + 23i across c and 3.8 + 33i along c. Depending on the polarisation, it reflects 68% across c and 60% along c, a contrast of 8 points.", "The absorption of a small sphere of it in water has no strong, clear peak between 0.5 and 5 eV, but rises to 60 μm² per μm³ by 5 eV. The sphere's plasmon needs ε₁ near −3.5 and a small ε₂.", "From 0.3 eV, the lowest energy that is looked at, to 1.21 eV, ε₁ is negative for one polarisation and positive for another, and that is the widest of several such stretches. But to count as hyperbolic it has to be larger in size than ε₂ in both, and no such range is 0.05 eV wide. Within that stretch it comes nearest at 0.86 eV, where ε is −24 + 44i across c and 7.8 + 61i along c."]}, "run_times": {"this_property": ["r²SCAN single point with independent-particle optics (11 atoms, 256 k-points, 128-point k-mesh for the optics, 168 bands, k·p interpolation between the k-points): 2.3 min on 4 vCPUs (Intel Xeon)."]}}